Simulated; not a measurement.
{"formula": "ZrTi3N4", "space_group": "Pm-3m", "property": "dilute substitutional solute", "of": {"solute": "Si"}, "method": {"name": "r²SCAN supercell, relaxed in a fixed cell and corrected for its strain", "program": "dft", "known_error": "In pure non-magnetic metals, plain r²SCAN missed 22 measured heats of solution by 0.13 eV on average and up to 0.5, 32 changes of volume by 0.6 Å³ and up to 3.8, with transition metals' the worst, and 18 bindings with a vacancy by 0.07 eV and up to 0.2, and all three heats at saturation were 0.3 to 0.7 eV too high; no compound was checked."}, "notes": ["One atom of Si took the place of one of Zr or Ti or N in a supercell of 72 atoms that repeats every 9.7 Å, and the atoms were relaxed in the fixed cell. Each of four unlike sites was calculated.", "An element's sites are numbered in the order in which the structure lists them."], "structure": {"cell": {"a": 4.343}, "sites": [["Zr", "1a", 0, 0, 0], ["Ti", "3c", 0, 0.5, 0.5], ["N", "1b", 0.5, 0.5, 0.5], ["N", "3d", 0.5, 0, 0]], "relaxed_in": "r²SCAN", "starting_structure": "an ordered model of a disordered alloy, made by putting other elements into a structure from the Materials Project or the Crystallography Open Database and relaxing it with the learned potential PET-OMat"}, "values": {"replaces": "Zr", "heat_of_solution_from_its_element_eV": 0.21, "chemical_potential_of_the_replaced_atom_for_that_heat_from_its_element_eV": -2.88, "heat_of_solution_at_saturation_eV": 1.47, "change_of_volume_Å3_per_solute_atom": -11.2, "strongest_binding_with_a_neighbouring_vacancy_that_is_not_rare_at_that_chemical_potential_eV": -0.16, "that_vacancy_is_of": "Ti"}, "ground_state": {"method": "r²SCAN", "program": "dft", "energy_above_hull_meV_per_atom": 74, "magnetic_order": "none"}, "notes_on_the_results": {"notes": ["Its heat of solution on Zr is 0.21 eV, counted from Si (space group Fd-3m). By these energies the host lies above a mixture of other phases, and so can't grow in equilibrium. The conditions that those would set stand in for its growth, and of them the one that favours the solute most is taken, with a chemical potential, counted from the element at 0 K, of −2.88 eV for Zr, in equilibrium with N₂ gas at 1000 K and 1 bar and solid ZrN from our own calculations. The heat would be 1.30 eV on Ti, 2.26 eV on N1 and 4.04 eV on N2, in the growth that favours each. So those differences needn't be site preferences. The Si prefers the site of Zr to that of Ti by 1.09 eV where the host is grown poorest in Zr or Ti, and the site of Zr to that of N1 by 0.16 eV where it is poorest in N. At saturation the heat on Zr is 1.47 eV, with chemical potentials, counted from the elements at 0 K, of −0.17 eV for Si and −1.79 eV for Zr, in equilibrium with solid ZrN from our own calculations, solid Si₃N₄ from the Materials Project and solid ZrSi from the Materials Project. That heat depends on how stable solid ZrN really is, for which only a predicted structure was used. The higher the heat at saturation, the less dissolves. The host lies 74 meV per atom above its competing phases of other formulas, and is taken as level with them for the chemical potentials, which is a convention: setting them by the host and some of those phases could move a heat by many times that much.", "With the Si on Zr, relaxing moves the nearest atoms: 6 N by 0.22 Å inwards. The Si stays on the site, and as nearest neighbours has 6 N at 1.96 Å. By the cell's stress and the host's bulk modulus, each atom of Si would shrink the crystal by 11.2 Å³, or 109% of a mean atom's volume. For the fixed cell's strain, 0.10 eV has been taken off its energy there. For a large misfit, larger cells changed the heats by up to 0.2 eV in our three tests, and may change them by more. This state has no moments, and no run started with one on the solute.", "On Ti the Si would change the volume by −1.6 Å³, and has 6 N at 1.94 to 2.01 Å. On N1 it would change the volume by +12.2 Å³, and has 6 Ti at 2.35 Å. On N2 it would change the volume by +13.0 Å³, and has 4 Ti at 2.30 Å and 2 Zr at 2.34 Å.", "Its binding energy with a vacancy of Ti at 3.07 Å is −0.16 eV, so they repel. There the Si, which is on Zr, moves 0.15 Å towards the empty site. With other neighbours it is 0.31 eV for Zr at 4.34 Å, 0.01 eV for N1 at 3.76 Å and −0.31 eV for N2 at 2.17 Å. Each is counted from the solute and the vacancy in cells of their own, with every cell corrected for its strain. A lone vacancy takes −0.27 eV on Ti, 0.37 eV on Zr, 1.77 eV on N1 and 2.11 eV on N2, in the growth for which the heat of solution is given. With a cost under zero, by these energies the host would lose many such atoms in that growth, and a vacancy is rare only by comparison. The vacancies' order may differ at other chemical potentials. No other form of a vacancy was sought, such as one in which another element's atom has moved in or two neighbours have bonded, and that can be much cheaper. A kind that takes over 0.3 eV more than the cheapest is rare, and its binding doesn't count.", "No site between the atoms was calculated. Each cell without a vacancy was relaxed again after the Si had been pushed 0.3 Å off its place, so that no symmetry could hold it. That gained no more than 0.02 eV. The cells with a vacancy kept their starting symmetry. A lower form may still have been missed. Zero-point motion and the entropy of vibrations are left out."]}, "run_times": {"this_property": ["Choice of a supercell: 3 s on 16 vCPUs (AMD EPYC).", "r²SCAN single point, 4 runs: from 72 s (8 atoms, 1,944 k-points) to 6.5 min (71 atoms, 3×3×3 k-mesh, spin-polarised) on 4 vCPUs, summing to 14 min.", "r²SCAN single point, 23 runs: from 25 s (8 atoms, 1,944 k-points) to 9.8 min (71 atoms, 6×6×6 k-mesh) on 16 vCPUs, summing to 64 min.", "r²SCAN relaxation in a fixed cell, 24 runs (3×3×3 k-mesh): from 22 s (72 atoms, 4 steps) to 4.7 min (72 atoms, 5 steps) on 16 vCPUs, summing to 36 min.", "r²SCAN relaxation in a fixed cell, 4 runs (3×3×3 k-mesh): from 2.0 min to 6.7 min (both of those: 71 atoms, 6 steps) on 4 vCPUs (Intel Xeon), summing to 18 min.", "Together these used 29 vCPU-hours.", "Its runs, timed or not, include those on the perfect crystal, but not any shared ones behind its elements' energies and its competing phases."]}}